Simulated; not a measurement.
{"formula": "NaCu4Sb2", "space_group": "R-3m", "property": "electric field gradients and quadrupole couplings", "method": {"name": "r²SCAN", "program": "dft", "known_error": "In our tests on 74 crystals, 83 quadrupole couplings of various elements lay typically 10% from the measured ones, and within 25% four times in five, though small ones can be far off."}, "notes": ["The gradients are for atoms at rest. Vzz is the tensor's principal value of largest size. A coupling is the size of eQVzz/h, for the isotope's tabulated quadrupole moment Q (Stone, IAEA, INDC(NDS)-0833, 2021). A site's number counts its element's sites in the structure's order.", "Spin–orbit coupling is left out, which can move the gradients at and beside Sb. In our tests it moved some heavy elements' by next to nothing, and Bi's in Bi₂Se₃ by over half."], "caution": "Some of these results are doubtful; see the notes after them.", "structure": {"cell": {"a": 4.239, "c": 25.432}, "sites": [["Na", "3a", 0, 0, 0], ["Cu", "6c", 0, 0, 0.1431], ["Cu", "6c", 0, 0, 0.4505], ["Sb", "6c", 0, 0, 0.2481]], "relaxed_in": "r²SCAN", "starting_structure": "a calculated one from the Materials Project"}, "values": {"sites": {"Na": {"Vzz_1e21_V_per_m2": -0.14, "asymmetry": 0.0, "isotope": "23Na", "quadrupole_coupling_size_MHz": 0.356, "highest_NQR_line_MHz": 0.178}, "Cu1": {"Vzz_1e21_V_per_m2": 0.56, "asymmetry": 0.0, "Vzz_axis": "along c (towards a neighbouring Sb)", "isotope": "63Cu", "quadrupole_coupling_size_MHz": 2.96, "highest_NQR_line_MHz": 1.48}, "Cu2": {"Vzz_1e21_V_per_m2": 2.78, "asymmetry": 0.0, "Vzz_axis": "along c (towards a neighbouring Cu)", "isotope": "63Cu", "quadrupole_coupling_size_MHz": 14.8, "highest_NQR_line_MHz": 7.4}, "Sb": {"Vzz_1e21_V_per_m2": -4.36, "asymmetry": 0.0, "isotope": "121Sb", "quadrupole_coupling_size_MHz": 57.3, "highest_NQR_line_MHz": 17.2}}}, "ground_state": {"method": "r²SCAN", "program": "dft", "energy_above_hull_meV_per_atom": 10, "magnetic_order": "none"}, "notes_on_the_results": {"notes": ["By Löwdin's projections, Cu1's d orbitals hold 9.80 electrons, and dxy + dx²−y² − (dxz + dyz)/2 − dz² is 0.00, with z along the axis of Vzz; Cu2's d orbitals hold 9.79 electrons, and dxy + dx²−y² − (dxz + dyz)/2 − dz² is −0.06, with z along the axis of Vzz. These counts move charge from anions to cations, so they compare only between sites with like neighbours, and to about 0.03 electron. A positive imbalance makes Vzz more positive, but uneven p orbitals, which aren't counted, often outweigh it.", "At Na and Sb, a coarser mesh of k-points may change the gradient by up to a quarter, or by 0.04 × 10²¹ V/m² where it is small."]}, "run_times": {"this_property": ["r²SCAN single point with electric field gradients (7 atoms, 3,200 k-points): 14 s on 16 vCPUs (AMD EPYC).", "r²SCAN single point with electric field gradients (7 atoms, 1,350 k-points): 22 s on 4 vCPUs (AMD EPYC).", "r²SCAN single point (7 atoms, 722 k-points): 22 s on 4 vCPUs (AMD EPYC).", "Together these used 6.7 vCPU-minutes."]}}